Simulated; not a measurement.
{"formula": "BaIr2P2", "space_group": "I4/mmm", "property": "electron–phonon coupling and superconductivity", "method": {"name": "Harmonic phonons and their coupling to the electrons by linear response in r²SCAN, without spin–orbit coupling, and then the isotropic Eliashberg equations, with an assumed μ* of 0.13, the conventional value (arXiv:cond-mat/9604124), which we take at the phonons' root mean square energy", "program": "dft", "known_error": "In our tests on 39 superconductors it gave 0.3 to 5.5 times the measured transition temperature, and typically 1.3 times, on 20 its λ was typically 1.5 times the value inferred from experiment, and a few metals that hardly superconduct, or don't, got transitions of up to 12 K."}, "notes": ["The mesh of phonons stands for a supercell 11 Å wide. The electrons' smearing of 0.4 eV, with which the phonons were calculated, can hide a weak charge-density wave. For the sums over the Fermi surface, the phonons and their coupling were interpolated onto a much denser mesh.", "Spin–orbit coupling is left out, which may matter with Ir.", "Our own script gets the gap at 0 K, which is Δ and not 2Δ, from the isotropic transition by Mitrović's fit, the coherence length from that gap, and the penetration depth from λ and the plasma energy, as means over directions for a crystal without defects.", "The remaining notes are on the crystal's structure and ground state.", "A real form can lie above another if it is made at high pressure or temperature. DFT can also misrank two forms, as r²SCAN puts rutile above anatase, and hcp Co above bcc."], "caution": "Some of these results are doubtful; see the notes after them.", "structure": {"cell": {"a": 3.958, "c": 12.758}, "sites": [["Ba", "2a", 0, 0, 0], ["Ir", "4d", 0, 0.5, 0.25], ["P", "4e", 0, 0, 0.3504]], "relaxed_in": "r²SCAN", "starting_structure": "a measured one from the Crystallography Open Database"}, "values": {"electron_phonon_coupling_lambda": 0.59, "lambda_by_the_element_that_moves": {"Ba": 0.13, "Ir": 0.29, "P": 0.16}, "three_lowest_branches_share_of_lambda_percent": 32, "most_strongly_coupled_share_of_the_zone_that_gives_half_of_lambda_percent": 44, "superconducting_temperature_K": 2.2, "superconducting_temperature_at_other_mu_star_K": {"0.10": 3.4, "0.16": 1.4}, "superconducting_temperature_anisotropic_K": 2.5, "superconducting_temperature_by_mcmillans_formula_K": 2.7, "superconducting_temperature_by_allen_and_dynes_formula_K": 2.7, "superconducting_gap_meV": 0.34, "gap_spread_percent": 46, "london_penetration_depth_nm": 57, "coherence_length_nm": 210, "sommerfeld_coefficient_with_phonon_enhancement_mJ_per_K2_per_mol_of_formula_units": 9.3, "states_of_both_spins_at_fermi_level_per_eV_per_atom": 0.49, "plasma_energy_eV": 4.3, "root_mean_square_fermi_speed_1e6_m_per_s": 0.54, "coupling_weighted_logarithmic_mean_phonon_energy_meV": 16, "coupling_weighted_root_mean_square_phonon_energy_meV": 23, "lambda_times_mean_square_phonon_energy_meV2": 310, "phonon_energy_below_which_half_of_lambda_lies_meV": 15, "highest_phonon_energy_meV": 54}, "measured": ["The measured superconducting critical temperature is 2.1 K, by resistivity and magnetisation, on a polycrystal (Hirai et al., arXiv:1803.07235, 2018)."], "ground_state": {"method": "r²SCAN", "program": "dft", "energy_above_hull_meV_per_atom": 28, "magnetic_order": "none"}, "notes_on_the_results": {"notes": ["The anisotropic transition temperature is from equations that let the gap vary over the Fermi surface, and follow the density of states away from the Fermi level. At a quarter of that temperature, the middle 90% of the states at the Fermi level have gaps of 0.27 to 0.44 meV, a spread of 46% of their mean.", "With an eighth of the points on the mesh for the Fermi surface, λ comes out within 1%, and the transition within 0.1 K. The full mesh's density of states is within 3% of the converged one. The phonons' own mesh wasn't refined. At q = (0.5, 0, 0.5) in the reciprocal axes of the cell that is given, where a distortion would double the primitive cell, the phonons are merely interpolated, so an instability there could be missed.", "The remaining notes are on the crystal's structure and ground state.", "The crystal lies 28 meV per atom above another structure of this formula, one from Alexandria in space group C2/c."]}, "run_times": {"this_property": ["r²SCAN single point, 2 runs (5 atoms): 3 s (100 k-points) and 6 s (972 k-points) on 4 vCPUs (AMD EPYC).", "r²SCAN relaxation (5 atoms, 400 k-points, 3 steps): 6 s on 4 vCPUs (AMD EPYC).", "r²SCAN DFPT electron–phonon coupling with its ground state, Boltzmann resistivity and Eliashberg equations (5 atoms, 432 k-points, 16-point q-mesh, 8,192-point fine k- and q-mesh): 62 min on 16 vCPUs (AMD EPYC).", "Together these used 17 vCPU-hours."]}}